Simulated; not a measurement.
{"material": "Ir on In₂AsP(110)", "family": "semiconductors under one contact", "design": {"semiconductor": "In2AsP", "face": "(110)", "contact": "Ir"}, "name": "Ir on In₂AsP(110)", "semiconductor": "In2AsP", "semiconductor_face": "(110)", "contact": "Ir", "contact_structure": "fcc", "contact_space_group": "Fm-3m", "spin": "none, so any magnetic order is left out", "terminating_element": null, "segregated_element": null, "method": "Periodic cells of alternating semiconductor and contact, each with two interfaces and its own orientation of the contact, which takes the strain. The learned potential PET-MAD chose each cell's endings and arrangement. Our DFT code then relaxed all but the semiconductor's middle in r²SCAN (PAW, 480 eV). A barrier joins r²SCAN's Fermi level to the bulk's HSE06 band edges through the electrostatic potential in that middle, with spin–orbit coupling in the valence edge. It and the interface energy are means of the cell's two interfaces. The interface energy is against the bulk semiconductor and the strained contact, whose strain energy is the learned potential's, at the chemical potentials given, which are in the middle of any range that is left free, and against the pure element for any added atoms. That with no reservoir has each cell at the potentials that favour it least, of those that the two crystals allow with the difference between the two mixed elements held as given. A relaxation has settled once its forces are under 0.12 eV/Å and the next step promises under 0.03 eV, or once they are under 0.35 eV/Å and two steps have gained under 0.03 eV.", "check_against_measurements": {"summary": "The calculated electron barriers were compared with 84 published values, for cleanly laid metals and a few silicides on 16 semiconductors, and their difference between two semiconductors under one contact was 0.42 eV off (root mean square), or 0.38 eV without two partly finished cases. Diamond, SiC, GaN and ZnO were then set aside, as their barriers had been 0.6 to 1.2 eV off in separate checks of changing the contact, and on the other eleven it was 0.30 eV off, against 0.58 eV for predicting none, with barriers that were 0.16 eV too low on average, and nearly 0.4 eV on ZnS, ZnTe and CdTe. The difference between two contacts on one III–V crystal was worse than predicting none, and so was that between two nitrides or other such compounds on Si or Ge. On Ge, counting a later comparison, six of the seven contacts that were calculated under 0.35 eV measure 0.49 to 0.60. The ordered alloys, InAs, GaSb, AlSb, AlP, BP, BAs, BeTe, CdSe, the polar faces of CdS, compound contacts on any of these but Si and Ge, hole barriers, interface energies and the effect of changing the face are unchecked.", "properties": {"electron barrier": {"bar": "missed, with an error in a change of 0.42 eV, against a bar of 0.40 and 1.50 for predicting no change, once two partly finished cases are counted", "least_change_taken_as_resolved": "0.45 eV"}}, "failed": {"a barrier's change between two contacts on one III–V crystal": "an error in a change of 0.22 eV, against a bar of 0.40 and 0.17 for predicting no change", "a barrier's change between two nitrides or other such compounds on Si or Ge": "an error in a change of 0.36 eV, against a bar of 0.40 and 0.26 for predicting no change"}}, "notes": ["arsenic's chemical potential is against its layers as r²SCAN relaxed them, which lie much further apart than in grey arsenic", "every interface is clean and at 0 K; the search lets the outer 3 to 4 Å of each crystal mix, which for a reactive metal can take up most or all of the contact, as that may be only 11 Å thick", "the search is short and can miss the lowest arrangement, and the barriers have no image lowering or band bending", "the k-mesh is shifted to leave out the zone's centre, so states at a band's very edge aren't sampled; a negative barrier means that the Fermi level lies in the band, and its size is rough", "VASP supplied the band edges' small steps from the k-mesh to the true extrema, and the spin–orbit shift", "the two mixed elements' chemical potentials differ as the energies of formation of InAs and InP do, or as nearly as the contact allows", "In₂AsP is an ordered crystal, which stands for the alloy with equal parts"], "caution": "Some of these results are doubtful; see the notes after them.", "electron_barrier_eV": -0.27, "hole_barrier_eV": 1.02, "hse06_band_gap_eV": 0.75, "interface_energy_J_per_m2": 0.81, "interface_energy_with_no_reservoir_J_per_m2": 0.86, "values_are": "means over the cells", "cells_without_a_result": 0, "barrier_standard_error_eV": 0.07, "barrier_standard_error_is": "from the 0.14 eV by which such a contact's cells usually scatter", "chemical_potentials_against_the_elements_eV": {"In": -0.37, "As": -0.39, "P": -0.37, "Ir": 0.0}, "cells": [{"contact_face": "(111)", "contact_strains_percent": [4.1, 2.0], "area_angstrom2": 102.0, "formula": "As25In52Ir102P29", "electron_barrier_eV": -0.21, "hole_barrier_eV": 0.96, "interface_energy_J_per_m2": 0.75, "rough_electron_barriers_at_the_semiconductors_upper_and_lower_faces_from_the_field_in_its_middle_eV": [-0.38, -0.03], "k_mesh": [4, 2, 1], "largest_force_eV_per_angstrom": 0.037, "relaxation_settled": true, "thickest_mixed_layer_angstrom": 0.0, "contact_atoms": 102, "contact_atoms_over_3.6_angstrom_from_the_semiconductors": 66, "structure_from_the_learned_potential": {"lattice_angstrom": [[4.248, 6.001, 0.0], [-12.744, 6.001, 0.0], [-7.914, 0.283, 42.756]], "species": ["Ir", "Ir", "Ir", "Ir", "Ir", "Ir", "Ir", "Ir", "Ir", "Ir", "Ir", "Ir", "Ir", "Ir", "Ir", "Ir", "Ir", "Ir", "Ir", "Ir", "Ir", "Ir", "Ir", "Ir", "Ir", "Ir", "Ir", "Ir", "In", "In", "P", "P", "P", "P", "As", "In", "In", "As", "As", "In", "In", "In", "In", "As", "As", "In", "In", "P", "P", "P", "In", "In", "P", "As", "As", "As", "As", "In", "In", "In", "In", "In", "P", "In", "P", "In", "P", "In", "P", "As", "As", "As", "As", "In", "In", "In", "In", "In", "P", "In", "P", "In", "P", "In", "P", "As", "As", "As", "As", "In", "In", "In", "In", "In", "P", "In", "P", "In", "P", "In", "P", "As", "In", "As", "In", "As", "In", "In", "As", "In", "In", "In", "P", "P", "P", "P", "In", "As", "As", "As", "In", "In", "In", "In", "As", "In", "In", "In", "P", "P", "P", "P", "P", "In", "Ir", "Ir", "Ir", "Ir", "Ir", "Ir", "Ir", "Ir", "Ir", "Ir", "Ir", "Ir", "Ir", "Ir", "Ir", "Ir", "Ir", "Ir", "Ir", "Ir", "Ir", "Ir", "Ir", "Ir", "Ir", "Ir", "Ir", "Ir", "Ir", "Ir", "Ir", "Ir", "Ir", "Ir", "Ir", "Ir", "Ir", "Ir", "Ir", "Ir", "Ir", "Ir", "Ir", "Ir", "Ir", "Ir", "Ir", "Ir", "Ir", "Ir", "Ir", "Ir", "Ir", "Ir", "Ir", "Ir", "Ir", "Ir", "Ir", "Ir", "Ir", "Ir", "Ir", "Ir", "Ir", "Ir", "Ir", "Ir", "Ir", "Ir", "Ir", "Ir", "Ir", "Ir"], "cartesian_positions_angstrom": [[-2.425, 4.502, -15.929], [-2.113, 1.699, -15.902], [-2.72, 7.3, -15.911], [-4.695, 2.902, -15.908], [-5.281, 8.508, -15.89], [-10.035, 8.115, -15.873], [-5.032, 5.707, -15.906], [-7.247, 4.109, -15.892], [-7.801, 9.703, -15.87], [0.154, 3.322, -15.888], [-0.127, 6.108, -15.87], [-12.344, 6.518, -15.876], [-9.811, 5.346, -15.864], [-7.521, 6.892, -15.86], [2.42, 4.907, -15.84], [-3.375, 5.793, -13.752], [-3.087, 3.092, -13.712], [-0.822, 4.673, -13.696], [-6.173, 9.789, -13.702], [-3.647, 8.603, -13.697], [-0.541, 1.931, -13.671], [-10.788, 6.661, -13.679], [-5.592, 4.183, -13.662], [1.45, 6.307, -13.604], [1.703, 3.452, -13.611], [-1.108, 7.43, -13.587], [-5.9, 7.006, -13.569], [-8.469, 8.224, -13.406], [-8.238, 5.397, -13.256], [-8.709, 11.073, -13.239], [-2.127, 1.905, -12.062], [-2.137, 8.768, -12.03], [-10.269, 8.047, -11.971], [-6.672, 8.431, -11.97], [-1.875, 5.871, -11.836], [-4.893, 5.683, -11.505], [0.872, 4.92, -11.483], [-8.503, 4.811, -9.842], [-8.585, 10.715, -9.83], [-2.146, 2.879, -9.585], [-6.383, 9.298, -9.479], [-6.566, 3.132, -9.399], [-10.282, 8.774, -9.358], [-4.283, 4.473, -9.335], [0.151, 4.148, -9.202], [-8.519, 11.96, -7.523], [-8.419, 5.975, -7.494], [-6.389, 7.595, -7.495], [-2.133, 7.499, -7.455], [-2.132, 1.474, -7.436], [-0.0, 6.07, -7.402], [-4.291, 6.156, -7.335], [-10.576, 7.339, -7.321], [-8.496, 4.501, -5.309], [-4.248, 4.501, -5.309], [-8.496, 10.502, -5.309], [0.0, 4.501, -5.309], [-6.372, 8.954, -5.309], [-2.124, 8.954, -5.309], [-10.62, 8.954, -5.309], [-2.124, 2.953, -5.309], [-8.496, 6.048, -3.186], [-6.372, 7.501, -3.186], [-4.248, 6.048, -3.186], [-2.124, 7.501, -3.186], [0.0, 0.047, -3.186], [-10.62, 7.501, -3.186], [0.0, 6.048, -3.186], [-2.124, 1.5, -3.186], [-8.496, 4.501, -1.062], [-4.248, 4.501, -1.062], [-8.496, 10.502, -1.062], [0.0, 4.501, -1.062], [-6.372, 8.954, -1.062], [-2.124, 8.954, -1.062], [-10.62, 8.954, -1.062], [-2.124, 2.953, -1.062], [-8.496, 6.048, 1.062], [-6.372, 7.501, 1.062], [-4.248, 6.048, 1.062], [-2.124, 7.501, 1.062], [0.0, 0.047, 1.062], [-10.62, 7.501, 1.062], [0.0, 6.048, 1.062], [-2.124, 1.5, 1.062], [-8.496, 4.501, 3.186], [-4.248, 4.501, 3.186], [-8.496, 10.502, 3.186], [0.0, 4.501, 3.186], [-6.372, 8.954, 3.186], [-2.124, 8.954, 3.186], [-10.62, 8.954, 3.186], [-2.124, 2.953, 3.186], [-8.496, 6.048, 5.309], [-6.372, 7.501, 5.309], [-4.248, 6.048, 5.309], [-2.124, 7.501, 5.309], [0.0, 0.047, 5.309], [-10.62, 7.501, 5.309], [0.0, 6.048, 5.309], [-2.124, 1.5, 5.309], [-4.252, 4.414, 7.376], [-2.186, 8.956, 7.41], [0.012, 4.477, 7.421], [-6.372, 8.959, 7.417], [-8.483, 10.526, 7.436], [-2.106, 2.925, 7.435], [-10.584, 8.952, 7.442], [-8.521, 4.537, 7.49], [-4.289, 5.995, 9.42], [-0.033, 6.095, 9.464], [0.063, 0.138, 9.5], [-6.377, 7.405, 9.489], [-2.2, 7.455, 9.528], [-2.133, 1.478, 9.609], [-10.578, 7.567, 9.646], [-8.528, 5.972, 9.714], [-8.258, 10.355, 11.4], [-4.39, 4.388, 11.505], [-0.051, 4.48, 11.528], [-6.076, 8.841, 11.543], [-2.366, 8.932, 11.594], [-2.191, 2.94, 11.702], [-10.533, 9.086, 11.746], [-8.517, 4.683, 12.01], [-7.533, 11.169, 13.689], [-0.632, 5.638, 13.736], [-5.204, 5.252, 13.78], [-5.992, 8.047, 14.146], [-2.443, 8.263, 14.211], [2.368, 5.897, 14.256], [-2.135, 2.765, 14.322], [-10.159, 8.737, 14.328], [-8.736, 4.978, 15.544], [-4.211, 8.117, 15.651], [-9.32, 10.48, 15.763], [-6.769, 9.362, 15.823], [-1.081, 1.368, 15.846], [-6.479, 6.557, 15.837], [-1.638, 6.911, 15.851], [-6.13, 3.724, 15.868], [-1.364, 4.173, 15.939], [-3.664, 2.58, 15.951], [0.851, 5.75, 15.959], [-9.02, 7.711, 15.964], [1.095, 2.917, 15.971], [-11.305, 6.192, 15.981], [-3.901, 5.313, 16.045], [-7.703, 10.681, 18.081], [-7.152, 5.054, 18.097], [-5.16, 9.471, 18.106], [-0.067, 7.087, 18.133], [-7.41, 7.856, 18.11], [-4.878, 6.698, 18.096], [0.477, 1.466, 18.144], [-9.683, 6.26, 18.136], [0.231, 4.281, 18.155], [-2.638, 8.297, 18.121], [-2.295, 5.491, 18.151], [-4.608, 3.873, 18.151], [2.501, 5.868, 18.16], [-9.978, 9.082, 18.156], [-2.053, 2.662, 18.179], [-3.27, 6.816, 20.285], [-3.56, 9.599, 20.29], [-0.728, 5.62, 20.333], [-1.014, 8.416, 20.311], [-5.54, 5.211, 20.302], [1.838, 4.401, 20.303], [1.537, 7.199, 20.303], [-2.982, 4.008, 20.31], [-8.348, 9.21, 20.267], [4.091, 6.009, 20.316], [-0.456, 2.815, 20.313], [-5.806, 7.999, 20.304], [-6.09, 10.798, 20.292], [-10.629, 7.605, 20.315], [-8.071, 6.407, 20.287], [-1.667, 6.92, 22.518], [-6.194, 3.735, 22.507], [0.88, 5.728, 22.515], [-3.656, 2.527, 22.49], [-3.93, 5.336, 22.496], [-9.307, 10.539, 22.504], [-1.098, 1.335, 22.509], [-1.385, 4.129, 22.523], [-6.762, 9.34, 22.507], [-11.279, 6.117, 22.49], [1.181, 2.924, 22.491], [-4.2, 8.134, 22.505], [-8.721, 4.937, 22.499], [-9.025, 7.746, 22.507], [-6.466, 6.558, 22.481], [-0.048, 7.08, 24.711], [-4.584, 3.866, 24.724], [2.465, 5.852, 24.698], [-2.045, 2.656, 24.677], [-2.336, 5.459, 24.711], [-7.691, 10.664, 24.684], [0.511, 1.47, 24.706], [0.226, 4.257, 24.716], [-5.143, 9.471, 24.697], [-9.675, 6.277, 24.697], [-9.958, 9.055, 24.688], [-2.595, 8.264, 24.69], [-7.119, 5.061, 24.687], [-7.396, 7.842, 24.719], [-4.878, 6.67, 24.707]]}, "structure_relaxed_in_r2scan": {"lattice_angstrom": [[4.248, 6.001, 0.0], [-12.744, 6.001, 0.0], [-7.924, 0.28, 42.709]], "species": ["Ir", "Ir", "Ir", "Ir", "Ir", "Ir", "Ir", "Ir", "Ir", "Ir", "Ir", "Ir", "Ir", "Ir", "Ir", "Ir", "Ir", "Ir", "Ir", "Ir", "Ir", "Ir", "Ir", "Ir", "Ir", "Ir", "Ir", "Ir", "In", "In", "P", "P", "P", "P", "As", "In", "In", "As", "As", "In", "In", "In", "In", "As", "As", "In", "In", "P", "P", "P", "In", "In", "P", "As", "As", "As", "As", "In", "In", "In", "In", "In", "P", "In", "P", "In", "P", "In", "P", "As", "As", "As", "As", "In", "In", "In", "In", "In", "P", "In", "P", "In", "P", "In", "P", "As", "As", "As", "As", "In", "In", "In", "In", "In", "P", "In", "P", "In", "P", "In", "P", "As", "In", "As", "In", "As", "In", "In", "As", "In", "In", "In", "P", "P", "P", "P", "In", "As", "As", "As", "In", "In", "In", "In", "As", "In", "In", "In", "P", "P", "P", "P", "P", "In", "Ir", "Ir", "Ir", "Ir", "Ir", "Ir", "Ir", "Ir", "Ir", "Ir", "Ir", "Ir", "Ir", "Ir", "Ir", "Ir", "Ir", "Ir", "Ir", "Ir", "Ir", "Ir", "Ir", "Ir", "Ir", "Ir", "Ir", "Ir", "Ir", "Ir", "Ir", "Ir", "Ir", "Ir", "Ir", "Ir", "Ir", "Ir", "Ir", "Ir", "Ir", "Ir", "Ir", "Ir", "Ir", "Ir", "Ir", "Ir", "Ir", "Ir", "Ir", "Ir", "Ir", "Ir", "Ir", "Ir", "Ir", "Ir", "Ir", "Ir", "Ir", "Ir", "Ir", "Ir", "Ir", "Ir", "Ir", "Ir", "Ir", "Ir", "Ir", "Ir", "Ir", "Ir"], "cartesian_positions_angstrom": [[-2.417, 4.512, -15.903], [-2.114, 1.724, -15.9], [-2.712, 7.304, -15.89], [-4.7, 2.917, -15.889], [-5.276, 8.494, -15.873], [-10.048, 8.114, -15.864], [-5.005, 5.706, -15.885], [-7.239, 4.101, -15.882], [-7.786, 9.708, -15.871], [0.155, 3.326, -15.864], [-0.131, 6.112, -15.868], [-12.349, 6.544, -15.862], [-9.824, 5.364, -15.849], [-7.526, 6.909, -15.852], [2.401, 4.92, -15.846], [-3.357, 5.783, -13.736], [-3.083, 3.059, -13.728], [-0.812, 4.684, -13.721], [-6.158, 9.764, -13.716], [-3.65, 8.617, -13.703], [-0.571, 1.942, -13.687], [-10.792, 6.687, -13.688], [-5.609, 4.193, -13.681], [1.462, 6.323, -13.618], [1.722, 3.411, -13.63], [-1.12, 7.436, -13.608], [-5.892, 7.03, -13.602], [-8.489, 8.222, -13.422], [-8.244, 5.404, -13.336], [-8.701, 11.061, -13.345], [-2.13, 1.896, -12.033], [-2.129, 8.782, -12.04], [-10.262, 8.02, -11.942], [-6.705, 8.419, -11.977], [-1.849, 5.874, -11.844], [-4.912, 5.67, -11.529], [0.9, 4.858, -11.525], [-8.512, 4.83, -9.864], [-8.592, 10.75, -9.848], [-2.145, 2.866, -9.584], [-6.398, 9.323, -9.488], [-6.573, 3.158, -9.384], [-10.262, 8.79, -9.334], [-4.282, 4.475, -9.351], [0.152, 4.135, -9.22], [-8.523, 11.958, -7.53], [-8.423, 5.966, -7.503], [-6.398, 7.604, -7.499], [-2.135, 7.5, -7.447], [-2.132, 1.475, -7.422], [-0.0, 6.06, -7.426], [-4.298, 6.154, -7.352], [-10.577, 7.339, -7.304], [-8.496, 4.501, -5.309], [-4.248, 4.501, -5.309], [-8.496, 10.502, -5.309], [0.0, 4.501, -5.309], [-6.372, 8.954, -5.309], [-2.124, 8.954, -5.309], [-10.62, 8.954, -5.309], [-2.124, 2.953, -5.309], [-8.496, 6.048, -3.186], [-6.372, 7.501, -3.186], [-4.248, 6.048, -3.186], [-2.124, 7.501, -3.186], [0.0, 0.047, -3.186], [-10.62, 7.501, -3.186], [0.0, 6.048, -3.186], [-2.124, 1.5, -3.186], [-8.496, 4.501, -1.062], [-4.248, 4.501, -1.062], [-8.496, 10.502, -1.062], [0.0, 4.501, -1.062], [-6.372, 8.954, -1.062], [-2.124, 8.954, -1.062], [-10.62, 8.954, -1.062], [-2.124, 2.953, -1.062], [-8.496, 6.048, 1.062], [-6.372, 7.501, 1.062], [-4.248, 6.048, 1.062], [-2.124, 7.501, 1.062], [0.0, 0.047, 1.062], [-10.62, 7.501, 1.062], [0.0, 6.048, 1.062], [-2.124, 1.5, 1.062], [-8.496, 4.501, 3.186], [-4.248, 4.501, 3.186], [-8.496, 10.502, 3.186], [0.0, 4.501, 3.186], [-6.372, 8.954, 3.186], [-2.124, 8.954, 3.186], [-10.62, 8.954, 3.186], [-2.124, 2.953, 3.186], [-8.496, 6.048, 5.309], [-6.372, 7.501, 5.309], [-4.248, 6.048, 5.309], [-2.124, 7.501, 5.309], [0.0, 0.047, 5.309], [-10.62, 7.501, 5.309], [0.0, 6.048, 5.309], [-2.124, 1.5, 5.309], [-4.254, 4.411, 7.367], [-2.19, 8.949, 7.426], [0.013, 4.488, 7.423], [-6.367, 8.957, 7.43], [-8.478, 10.53, 7.438], [-2.1, 2.925, 7.444], [-10.584, 8.956, 7.451], [-8.519, 4.545, 7.487], [-4.295, 5.967, 9.434], [-0.033, 6.092, 9.485], [0.079, 0.125, 9.527], [-6.367, 7.41, 9.496], [-2.209, 7.442, 9.526], [-2.122, 1.47, 9.59], [-10.574, 7.577, 9.639], [-8.526, 5.975, 9.724], [-8.244, 10.338, 11.418], [-4.397, 4.369, 11.515], [-0.052, 4.501, 11.556], [-6.045, 8.855, 11.557], [-2.387, 8.943, 11.591], [-2.176, 2.935, 11.697], [-10.527, 9.099, 11.757], [-8.511, 4.731, 12.033], [-7.485, 11.132, 13.724], [-0.626, 5.603, 13.794], [-5.181, 5.217, 13.812], [-5.976, 8.07, 14.182], [-2.439, 8.272, 14.211], [2.389, 5.92, 14.251], [-2.123, 2.756, 14.33], [-10.139, 8.753, 14.336], [-8.724, 4.978, 15.659], [-4.187, 8.131, 15.669], [-9.325, 10.508, 15.759], [-6.768, 9.371, 15.865], [-1.069, 1.378, 15.86], [-6.468, 6.576, 15.871], [-1.635, 6.933, 15.872], [-6.129, 3.723, 15.892], [-1.375, 4.171, 15.949], [-3.635, 2.58, 15.992], [0.884, 5.754, 15.987], [-9.014, 7.719, 15.975], [1.138, 2.927, 16.012], [-11.323, 6.205, 16.011], [-3.895, 5.31, 16.061], [-7.735, 10.691, 18.086], [-7.127, 5.067, 18.114], [-5.166, 9.47, 18.118], [-0.073, 7.092, 18.132], [-7.415, 7.883, 18.116], [-4.875, 6.695, 18.104], [0.484, 1.472, 18.15], [-9.695, 6.29, 18.144], [0.219, 4.284, 18.156], [-2.618, 8.301, 18.121], [-2.304, 5.503, 18.144], [-4.607, 3.876, 18.156], [2.498, 5.876, 18.152], [-9.977, 9.083, 18.167], [-2.054, 2.682, 18.186], [-3.271, 6.822, 20.289], [-3.563, 9.607, 20.28], [-0.73, 5.621, 20.33], [-1.013, 8.418, 20.31], [-5.539, 5.223, 20.305], [1.833, 4.411, 20.31], [1.535, 7.199, 20.304], [-2.983, 4.016, 20.313], [-8.344, 9.209, 20.283], [4.082, 6.022, 20.312], [-0.452, 2.823, 20.316], [-5.803, 8.002, 20.304], [-6.096, 10.802, 20.278], [-10.634, 7.614, 20.317], [-8.068, 6.416, 20.284], [-1.672, 6.937, 22.5], [-6.202, 3.737, 22.495], [0.881, 5.736, 22.496], [-3.655, 2.528, 22.479], [-3.93, 5.345, 22.482], [-9.306, 10.537, 22.487], [-1.099, 1.338, 22.496], [-1.391, 4.129, 22.504], [-6.762, 9.349, 22.489], [-11.282, 6.124, 22.477], [1.174, 2.929, 22.478], [-4.199, 8.141, 22.484], [-8.729, 4.939, 22.478], [-9.03, 7.747, 22.487], [-6.474, 6.561, 22.471], [-0.052, 7.076, 24.683], [-4.584, 3.87, 24.686], [2.457, 5.862, 24.677], [-2.053, 2.662, 24.652], [-2.346, 5.461, 24.681], [-7.693, 10.657, 24.662], [0.511, 1.47, 24.674], [0.22, 4.261, 24.692], [-5.145, 9.474, 24.662], [-9.684, 6.279, 24.66], [-9.97, 9.057, 24.657], [-2.6, 8.266, 24.658], [-7.127, 5.07, 24.656], [-7.411, 7.852, 24.676], [-4.882, 6.665, 24.672]]}}, {"contact_face": "(100)", "contact_strains_percent": [4.8, -1.3], "area_angstrom2": 76.5, "formula": "As18In39Ir68P24", "electron_barrier_eV": -0.12, "hole_barrier_eV": 0.87, "interface_energy_J_per_m2": 0.75, "k_mesh": [4, 2, 1], "largest_force_eV_per_angstrom": 0.08, "relaxation_settled": true, "thickest_mixed_layer_angstrom": 0.0, "contact_atoms": 68, "contact_atoms_over_3.6_angstrom_from_the_semiconductors": 36, "structure_from_the_learned_potential": {"lattice_angstrom": [[0.0, 6.001, 0.0], [-12.744, 0.0, 0.0], [-3.822, 0.354, 40.607]], "species": ["Ir", "Ir", "Ir", "Ir", "Ir", "Ir", "Ir", "Ir", "Ir", "Ir", "Ir", "Ir", "Ir", "Ir", "Ir", "Ir", "Ir", "Ir", "Ir", "In", "P", "P", "P", "P", "In", "In", "As", "As", "In", "In", "In", "As", "In", "P", "P", "In", "P", "In", "As", "As", "As", "In", "In", "In", "In", "P", "In", "P", "In", "P", "As", "As", "As", "In", "In", "In", "In", "P", "In", "P", "In", "P", "As", "As", "As", "In", "In", "In", "In", "P", "In", "P", "In", "P", "In", "In", "As", "In", "As", "As", "In", "P", "P", "P", "In", "In", "As", "In", "In", "In", "As", "As", "In", "In", "P", "P", "P", "P", "P", "In", "Ir", "Ir", "Ir", "Ir", "Ir", "Ir", "Ir", "Ir", "Ir", "Ir", "Ir", "Ir", "Ir", "Ir", "Ir", "Ir", "Ir", "Ir", "Ir", "Ir", "Ir", "Ir", "Ir", "Ir", "Ir", "Ir", "Ir", "Ir", "Ir", "Ir", "Ir", "Ir", "Ir", "Ir", "Ir", "Ir", "Ir", "Ir", "Ir", "Ir", "Ir", "Ir", "Ir", "Ir", "Ir", "Ir", "Ir", "Ir", "Ir"], "cartesian_positions_angstrom": [[-12.116, 5.794, -15.424], [-3.155, 0.985, -15.416], [-0.629, 2.188, -15.42], [-1.899, 4.687, -15.435], [-6.967, 2.202, -15.353], [-10.811, 3.427, -15.381], [-8.243, 4.639, -15.339], [-9.544, 1.002, -15.342], [-4.443, 3.426, -15.352], [-5.68, 5.82, -15.299], [-2.481, 2.891, -13.646], [-0.032, 4.036, -13.581], [-11.514, 1.568, -13.508], [-1.347, 0.43, -13.486], [-6.444, 3.903, -13.376], [-9.008, 2.799, -13.381], [-4.84, 1.574, -13.36], [-10.182, 5.254, -13.258], [-7.552, 0.5, -13.232], [-3.987, 4.979, -12.728], [-11.054, 3.358, -12.188], [-8.213, 4.635, -12.075], [-2.819, 1.455, -11.951], [-6.464, 2.058, -11.915], [-12.491, 5.859, -11.486], [-9.554, 1.025, -11.239], [-4.237, 4.604, -9.826], [-8.405, 4.519, -9.68], [-2.281, 2.873, -9.641], [-6.247, 2.948, -9.474], [-10.576, 2.989, -9.446], [-0.061, 4.419, -9.366], [-4.199, 5.942, -7.519], [-2.159, 1.509, -7.458], [-6.304, 1.465, -7.422], [-8.462, 0.105, -7.43], [-10.621, 1.48, -7.373], [-0.046, 0.093, -7.361], [-8.496, 4.501, -5.309], [-4.248, 4.501, -5.309], [-12.744, 4.501, -5.309], [-10.62, 2.953, -5.309], [-6.372, 2.953, -5.309], [-2.124, 2.953, -5.309], [-8.496, 0.047, -3.186], [-10.62, 1.5, -3.186], [-4.248, 0.047, -3.186], [-6.372, 1.5, -3.186], [-12.744, 0.047, -3.186], [-2.124, 1.5, -3.186], [-8.496, 4.501, -1.062], [-4.248, 4.501, -1.062], [-12.744, 4.501, -1.062], [-10.62, 2.953, -1.062], [-6.372, 2.953, -1.062], [-2.124, 2.953, -1.062], [-8.496, 0.047, 1.062], [-10.62, 1.5, 1.062], [-4.248, 0.047, 1.062], [-6.372, 1.5, 1.062], [-12.744, 0.047, 1.062], [-2.124, 1.5, 1.062], [-8.496, 4.501, 3.186], [-4.248, 4.501, 3.186], [-12.744, 4.501, 3.186], [-10.62, 2.953, 3.186], [-6.372, 2.953, 3.186], [-2.124, 2.953, 3.186], [-8.496, 0.047, 5.309], [-10.62, 1.5, 5.309], [-4.248, 0.047, 5.309], [-6.372, 1.5, 5.309], [-12.744, 0.047, 5.309], [-2.124, 1.5, 5.309], [-2.134, 2.958, 7.413], [-6.369, 2.948, 7.418], [-0.001, 4.499, 7.425], [-10.61, 2.955, 7.428], [-8.484, 4.49, 7.442], [-4.255, 4.508, 7.459], [-0.013, 0.135, 9.482], [-10.552, 1.435, 9.54], [-6.394, 1.506, 9.56], [-2.158, 1.537, 9.554], [-4.283, 0.064, 9.579], [-8.447, 5.969, 9.596], [-12.689, 4.335, 11.388], [-10.5, 2.854, 11.637], [-2.261, 3.043, 11.698], [-6.483, 2.874, 11.724], [-8.498, 4.567, 11.836], [-4.416, 4.654, 11.859], [-3.62, 1.048, 13.314], [-11.899, 5.126, 13.671], [-6.874, 1.684, 14.178], [-0.761, 1.307, 14.274], [-10.574, 2.451, 14.292], [-5.45, 4.887, 14.38], [-2.015, 3.847, 14.384], [-8.246, 5.303, 14.509], [-12.763, 3.136, 15.516], [-5.108, 0.834, 15.567], [-8.782, 1.925, 15.646], [-11.412, 0.78, 15.677], [-6.381, 3.273, 15.736], [-1.236, 5.572, 15.75], [-2.518, 1.977, 15.756], [-10.297, 4.282, 15.749], [-3.778, 4.396, 15.804], [-8.261, 3.797, 17.575], [-9.507, 0.169, 17.589], [-6.972, 1.334, 17.62], [-12.1, 4.948, 17.641], [-4.462, 2.561, 17.641], [-5.736, 5.012, 17.67], [-3.178, 0.167, 17.671], [-10.799, 2.542, 17.665], [-0.588, 1.384, 17.699], [-1.863, 3.76, 17.719], [-8.894, 1.98, 19.505], [-7.658, 5.557, 19.492], [-6.368, 3.164, 19.494], [-11.449, 0.759, 19.538], [-10.169, 4.387, 19.491], [-2.529, 1.953, 19.538], [-1.237, 5.578, 19.537], [-12.685, 3.181, 19.565], [-5.035, 0.788, 19.538], [-3.797, 4.369, 19.543], [-9.521, 0.197, 21.437], [-8.278, 3.764, 21.432], [-6.987, 1.356, 21.416], [-12.097, 4.966, 21.463], [-10.805, 2.577, 21.444], [-3.15, 0.175, 21.443], [-1.887, 3.789, 21.441], [-0.57, 1.386, 21.464], [-5.752, 4.939, 21.417], [-4.421, 2.579, 21.42], [-10.168, 4.404, 23.378], [-8.921, 1.984, 23.361], [-7.664, 5.57, 23.37], [-12.71, 3.18, 23.387], [-11.457, 0.774, 23.406], [-3.812, 4.342, 23.321], [-2.503, 1.958, 23.358], [-1.239, 5.559, 23.363], [-6.352, 3.162, 23.334], [-5.039, 0.783, 23.264]]}, "structure_relaxed_in_r2scan": {"lattice_angstrom": [[0.0, 6.001, 0.0], [-12.744, 0.0, 0.0], [-3.845, 0.354, 40.571]], "species": ["Ir", "Ir", "Ir", "Ir", "Ir", "Ir", "Ir", "Ir", "Ir", "Ir", "Ir", "Ir", "Ir", "Ir", "Ir", "Ir", "Ir", "Ir", "Ir", "In", "P", "P", "P", "P", "In", "In", "As", "As", "In", "In", "In", "As", "In", "P", "P", "In", "P", "In", "As", "As", "As", "In", "In", "In", "In", "P", "In", "P", "In", "P", "As", "As", "As", "In", "In", "In", "In", "P", "In", "P", "In", "P", "As", "As", "As", "In", "In", "In", "In", "P", "In", "P", "In", "P", "In", "In", "As", "In", "As", "As", "In", "P", "P", "P", "In", "In", "As", "In", "In", "In", "As", "As", "In", "In", "P", "P", "P", "P", "P", "In", "Ir", "Ir", "Ir", "Ir", "Ir", "Ir", "Ir", "Ir", "Ir", "Ir", "Ir", "Ir", "Ir", "Ir", "Ir", "Ir", "Ir", "Ir", "Ir", "Ir", "Ir", "Ir", "Ir", "Ir", "Ir", "Ir", "Ir", "Ir", "Ir", "Ir", "Ir", "Ir", "Ir", "Ir", "Ir", "Ir", "Ir", "Ir", "Ir", "Ir", "Ir", "Ir", "Ir", "Ir", "Ir", "Ir", "Ir", "Ir", "Ir"], "cartesian_positions_angstrom": [[-12.097, 5.814, -15.394], [-3.141, 0.995, -15.388], [-0.623, 2.198, -15.392], [-1.856, 4.679, -15.409], [-6.956, 2.185, -15.339], [-10.79, 3.424, -15.369], [-8.22, 4.624, -15.34], [-9.52, 1.009, -15.34], [-4.438, 3.404, -15.351], [-5.664, 5.81, -15.323], [-2.474, 2.894, -13.618], [-0.004, 4.036, -13.558], [-11.48, 1.586, -13.516], [-1.295, 0.457, -13.471], [-6.425, 3.889, -13.367], [-8.982, 2.783, -13.355], [-4.827, 1.573, -13.344], [-10.166, 5.241, -13.288], [-7.512, 0.472, -13.276], [-3.976, 4.977, -12.74], [-11.027, 3.363, -12.158], [-8.203, 4.638, -12.11], [-2.82, 1.43, -11.946], [-6.488, 2.035, -11.927], [-12.444, 5.885, -11.479], [-9.53, 1.022, -11.201], [-4.271, 4.616, -9.848], [-8.412, 4.542, -9.654], [-2.335, 2.872, -9.656], [-6.282, 2.969, -9.477], [-10.593, 3.056, -9.435], [-0.116, 4.428, -9.373], [-4.212, 5.933, -7.538], [-2.179, 1.516, -7.452], [-6.319, 1.466, -7.424], [-8.485, 0.113, -7.424], [-10.642, 1.49, -7.387], [-0.067, 0.097, -7.376], [-8.496, 4.501, -5.309], [-4.248, 4.501, -5.309], [-12.744, 4.501, -5.309], [-10.62, 2.953, -5.309], [-6.372, 2.953, -5.309], [-2.124, 2.953, -5.309], [-8.496, 0.047, -3.186], [-10.62, 1.5, -3.186], [-4.248, 0.047, -3.186], [-6.372, 1.5, -3.186], [-12.744, 0.047, -3.186], [-2.124, 1.5, -3.186], [-8.496, 4.501, -1.062], [-4.248, 4.501, -1.062], [-12.744, 4.501, -1.062], [-10.62, 2.953, -1.062], [-6.372, 2.953, -1.062], [-2.124, 2.953, -1.062], [-8.496, 0.047, 1.062], [-10.62, 1.5, 1.062], [-4.248, 0.047, 1.062], [-6.372, 1.5, 1.062], [-12.744, 0.047, 1.062], [-2.124, 1.5, 1.062], [-8.496, 4.501, 3.186], [-4.248, 4.501, 3.186], [-12.744, 4.501, 3.186], [-10.62, 2.953, 3.186], [-6.372, 2.953, 3.186], [-2.124, 2.953, 3.186], [-8.496, 0.047, 5.309], [-10.62, 1.5, 5.309], [-4.248, 0.047, 5.309], [-6.372, 1.5, 5.309], [-12.744, 0.047, 5.309], [-2.124, 1.5, 5.309], [-2.122, 2.96, 7.425], [-6.368, 2.953, 7.432], [0.01, 4.507, 7.432], [-10.6, 2.958, 7.441], [-8.48, 4.496, 7.44], [-4.248, 4.505, 7.442], [0.004, 0.146, 9.5], [-10.532, 1.434, 9.536], [-6.382, 1.503, 9.559], [-2.139, 1.547, 9.56], [-4.257, 0.062, 9.568], [-8.428, 5.96, 9.618], [-12.68, 4.352, 11.398], [-10.504, 2.869, 11.63], [-2.268, 3.088, 11.705], [-6.467, 2.902, 11.712], [-8.498, 4.572, 11.868], [-4.424, 4.662, 11.82], [-3.665, 1.091, 13.282], [-11.912, 5.118, 13.697], [-6.885, 1.708, 14.21], [-0.78, 1.297, 14.284], [-10.601, 2.445, 14.314], [-5.467, 4.91, 14.393], [-2.043, 3.842, 14.396], [-8.246, 5.304, 14.547], [-12.784, 3.128, 15.518], [-5.121, 0.857, 15.573], [-8.78, 1.93, 15.637], [-11.443, 0.781, 15.703], [-6.378, 3.296, 15.751], [-1.265, 5.565, 15.759], [-2.52, 1.978, 15.78], [-10.304, 4.28, 15.746], [-3.798, 4.393, 15.817], [-8.269, 3.77, 17.616], [-9.539, 0.153, 17.603], [-6.981, 1.34, 17.626], [-12.087, 4.939, 17.647], [-4.467, 2.563, 17.645], [-5.726, 5.014, 17.685], [-3.199, 0.177, 17.667], [-10.791, 2.537, 17.661], [-0.596, 1.38, 17.683], [-1.862, 3.771, 17.718], [-8.888, 1.968, 19.51], [-7.657, 5.559, 19.489], [-6.375, 3.164, 19.499], [-11.458, 0.749, 19.528], [-10.176, 4.374, 19.492], [-2.532, 1.95, 19.522], [-1.235, 5.582, 19.531], [-12.687, 3.173, 19.546], [-5.042, 0.798, 19.536], [-3.795, 4.365, 19.535], [-9.519, 0.187, 21.43], [-8.277, 3.765, 21.424], [-7.003, 1.356, 21.41], [-12.1, 4.957, 21.448], [-10.814, 2.562, 21.427], [-3.153, 0.172, 21.431], [-1.894, 3.782, 21.426], [-0.571, 1.383, 21.446], [-5.756, 4.943, 21.411], [-4.426, 2.585, 21.419], [-10.168, 4.389, 23.361], [-8.921, 1.973, 23.344], [-7.665, 5.558, 23.356], [-12.718, 3.171, 23.37], [-11.463, 0.76, 23.368], [-3.791, 4.345, 23.312], [-2.5, 1.956, 23.344], [-1.228, 5.562, 23.348], [-6.347, 3.173, 23.331], [-5.057, 0.778, 23.27]]}}, {"contact_face": "(111)", "contact_strains_percent": [4.2, 2.0], "area_angstrom2": 102.0, "formula": "As24In53Ir103P30", "electron_barrier_eV": -0.38, "hole_barrier_eV": 1.13, "interface_energy_J_per_m2": 0.84, "rough_electron_barriers_at_the_semiconductors_upper_and_lower_faces_from_the_field_in_its_middle_eV": [-0.47, -0.28], "k_mesh": [4, 2, 1], "largest_force_eV_per_angstrom": 0.152, "relaxation_settled": true, "thickest_mixed_layer_angstrom": 0.2, "contact_atoms": 103, "contact_atoms_over_3.6_angstrom_from_the_semiconductors": 69, "structure_from_the_learned_potential": {"lattice_angstrom": [[-8.496, 0.0, 0.0], [-4.248, -12.002, 0.0], [-0.435, 3.867, 42.935]], "species": ["Ir", "Ir", "Ir", "Ir", "Ir", "Ir", "Ir", "Ir", "Ir", "Ir", "Ir", "Ir", "Ir", "Ir", "Ir", "Ir", "Ir", "Ir", "Ir", "Ir", "Ir", "Ir", "Ir", "Ir", "Ir", "Ir", "In", "Ir", "Ir", "In", "P", "P", "P", "P", "P", "In", "In", "In", "As", "As", "In", "In", "In", "In", "As", "As", "In", "P", "P", "In", "P", "In", "In", "P", "As", "As", "As", "As", "In", "In", "In", "In", "In", "P", "In", "P", "In", "P", "In", "P", "As", "As", "As", "As", "In", "In", "In", "In", "In", "P", "In", "P", "In", "P", "In", "P", "As", "As", "As", "As", "In", "In", "In", "In", "In", "P", "In", "P", "In", "P", "In", "P", "As", "As", "In", "In", "As", "In", "As", "In", "In", "In", "In", "P", "In", "P", "P", "P", "As", "As", "As", "As", "In", "In", "In", "In", "In", "In", "In", "In", "P", "P", "P", "P", "P", "Ir", "Ir", "Ir", "Ir", "Ir", "Ir", "Ir", "Ir", "Ir", "Ir", "Ir", "Ir", "Ir", "Ir", "Ir", "Ir", "Ir", "Ir", "Ir", "Ir", "Ir", "Ir", "Ir", "Ir", "Ir", "Ir", "Ir", "Ir", "Ir", "Ir", "Ir", "Ir", "Ir", "Ir", "Ir", "Ir", "Ir", "Ir", "Ir", "Ir", "Ir", "Ir", "Ir", "Ir", "Ir", "Ir", "Ir", "Ir", "Ir", "Ir", "Ir", "Ir", "Ir", "Ir", "Ir", "Ir", "Ir", "Ir", "Ir", "Ir", "Ir", "Ir", "Ir", "Ir", "Ir", "Ir", "Ir", "Ir", "Ir", "Ir", "Ir", "Ir", "Ir", "Ir", "Ir"], "cartesian_positions_angstrom": [[-1.835, -4.705, -15.993], [-10.286, -9.496, -15.976], [-4.627, -9.549, -15.989], [-7.494, -9.554, -15.991], [-6.021, -11.946, -15.982], [-6.091, -2.305, -15.934], [-6.041, -7.12, -15.962], [-8.88, -11.917, -15.936], [-3.229, -7.111, -15.955], [-8.898, -2.293, -15.955], [-8.9, -7.089, -15.962], [-7.492, -4.769, -15.917], [-3.21, -2.291, -15.933], [-11.748, -11.929, -15.942], [-4.649, -4.733, -15.874], [-6.024, -10.386, -13.815], [-1.82, -3.092, -13.786], [-7.453, -3.143, -13.783], [-4.606, -7.915, -13.773], [-10.326, -7.893, -13.737], [-8.973, -5.478, -13.727], [-6.063, -0.722, -13.713], [-3.197, -5.521, -13.694], [-8.848, -10.335, -13.704], [-11.679, -10.388, -13.694], [-3.148, -0.721, -13.673], [-7.458, -7.96, -13.656], [-4.613, -3.121, -13.544], [-6.066, -5.562, -13.502], [-0.334, -0.817, -13.16], [-4.7, -9.546, -12.179], [-10.231, -9.477, -12.121], [-4.61, -1.356, -12.068], [-1.876, -4.533, -12.039], [-6.254, -3.821, -12.006], [-4.36, -6.456, -11.534], [-7.347, -10.926, -11.477], [-7.93, -5.992, -11.376], [-8.558, -1.319, -9.911], [-4.263, -1.616, -9.729], [-1.993, -3.093, -9.697], [-10.536, -9.007, -9.558], [-6.559, -2.958, -9.51], [-6.357, -9.271, -9.418], [-8.352, -7.502, -9.357], [-4.264, -7.607, -9.28], [-8.482, -0.102, -7.552], [-10.629, -10.541, -7.499], [-2.127, -4.44, -7.485], [-8.503, -11.966, -7.472], [-6.386, -4.456, -7.447], [-4.244, -5.859, -7.343], [-8.51, -5.865, -7.325], [-6.332, -10.634, -7.302], [-8.496, -7.501, -5.309], [-4.248, -7.501, -5.309], [-4.248, -1.5, -5.309], [-8.496, -1.5, -5.309], [-10.62, -9.049, -5.309], [-6.372, -9.049, -5.309], [-6.372, -3.048, -5.309], [-2.124, -3.048, -5.309], [-8.496, -5.954, -3.186], [-10.62, -10.502, -3.186], [-4.248, -5.954, -3.186], [-6.372, -10.502, -3.186], [-8.496, -11.955, -3.186], [-6.372, -4.501, -3.186], [-4.248, -11.955, -3.186], [-2.124, -4.501, -3.186], [-8.496, -7.501, -1.062], [-4.248, -7.501, -1.062], [-4.248, -1.5, -1.062], [-8.496, -1.5, -1.062], [-10.62, -9.049, -1.062], [-6.372, -9.049, -1.062], [-6.372, -3.048, -1.062], [-2.124, -3.048, -1.062], [-8.496, -5.954, 1.062], [-10.62, -10.502, 1.062], [-4.248, -5.954, 1.062], [-6.372, -10.502, 1.062], [-8.496, -11.955, 1.062], [-6.372, -4.501, 1.062], [-4.248, -11.955, 1.062], [-2.124, -4.501, 1.062], [-8.496, -7.501, 3.186], [-4.248, -7.501, 3.186], [-4.248, -1.5, 3.186], [-8.496, -1.5, 3.186], [-10.62, -9.049, 3.186], [-6.372, -9.049, 3.186], [-6.372, -3.048, 3.186], [-2.124, -3.048, 3.186], [-8.496, -5.954, 5.309], [-10.62, -10.502, 5.309], [-4.248, -5.954, 5.309], [-6.372, -10.502, 5.309], [-8.496, -11.955, 5.309], [-6.372, -4.501, 5.309], [-4.248, -11.955, 5.309], [-2.124, -4.501, 5.309], [-4.247, -1.553, 7.399], [-8.488, -1.554, 7.41], [-10.634, -9.036, 7.421], [-6.378, -9.036, 7.422], [-8.51, -7.503, 7.426], [-6.365, -3.085, 7.436], [-4.253, -7.494, 7.446], [-2.125, -3.097, 7.474], [-8.558, -11.915, 9.404], [-12.704, -11.924, 9.43], [-8.521, -5.912, 9.489], [-6.385, -10.597, 9.497], [-4.231, -5.988, 9.582], [-6.367, -4.557, 9.593], [-10.624, -10.457, 9.6], [-2.145, -4.492, 9.702], [-4.388, -1.534, 11.464], [-8.364, -7.602, 11.484], [-8.531, -1.5, 11.514], [-4.214, -7.752, 11.571], [-6.344, -9.305, 11.677], [-6.475, -3.131, 11.699], [-2.203, -2.972, 11.815], [-10.474, -9.135, 11.839], [-8.279, -0.406, 13.822], [-4.739, -0.644, 13.821], [-7.98, -6.677, 13.838], [-4.91, -6.887, 13.88], [-2.262, -5.692, 14.337], [-6.491, -3.462, 14.345], [-6.346, -9.75, 14.36], [-9.696, -9.707, 14.369], [-2.23, -2.49, 14.434], [-7.992, -8.856, 15.76], [-6.523, -1.656, 15.791], [-5.011, -8.862, 15.99], [-2.257, -4.105, 16.008], [-6.466, -11.291, 16.005], [-9.388, -11.287, 16.015], [-7.888, -4.082, 16.023], [-0.828, -1.671, 16.029], [-3.654, -1.674, 16.034], [-5.11, -4.08, 16.037], [-6.483, -6.467, 16.049], [-9.372, -6.437, 16.057], [-10.848, -8.869, 16.084], [-3.606, -6.466, 16.096], [-12.179, -11.275, 16.111], [-7.901, -7.318, 18.204], [-3.673, -0.071, 18.213], [-7.919, -2.49, 18.218], [-5.067, -2.478, 18.218], [-6.489, -0.096, 18.214], [-5.112, -7.301, 18.247], [-0.843, -0.09, 18.243], [-9.339, -4.875, 18.257], [-6.494, -4.894, 18.243], [-3.663, -4.873, 18.27], [-3.703, -9.681, 18.267], [-9.32, -9.662, 18.246], [-6.514, -9.689, 18.252], [-10.726, -7.292, 18.285], [-2.248, -2.481, 18.3], [-6.495, -3.269, 20.409], [-9.311, -3.271, 20.405], [-7.9, -5.68, 20.403], [-3.678, -3.258, 20.408], [-2.243, -5.685, 20.448], [-9.318, -8.068, 20.416], [-5.1, -5.673, 20.411], [-3.671, -8.063, 20.42], [-10.744, -10.48, 20.406], [-6.502, -8.099, 20.424], [-5.087, -10.482, 20.426], [-7.9, -0.889, 20.402], [-7.929, -10.472, 20.402], [-2.246, -0.855, 20.425], [-5.092, -0.876, 20.395], [-7.912, -4.078, 22.609], [-2.246, -4.052, 22.588], [-9.334, -6.481, 22.637], [-5.079, -4.064, 22.616], [-3.658, -6.463, 22.617], [-10.744, -8.877, 22.6], [-6.497, -6.463, 22.617], [-5.079, -8.877, 22.621], [-12.158, -11.266, 22.6], [-7.912, -8.866, 22.62], [-6.51, -11.285, 22.625], [-0.83, -1.649, 22.623], [-9.332, -11.268, 22.612], [-3.676, -1.668, 22.644], [-6.498, -1.66, 22.607], [-9.325, -4.837, 24.803], [-3.655, -4.857, 24.81], [-10.74, -7.26, 24.841], [-6.499, -4.866, 24.818], [-5.067, -7.258, 24.784], [-3.647, -9.669, 24.806], [-7.918, -7.293, 24.809], [-6.506, -9.665, 24.787], [-0.814, -0.055, 24.828], [-9.352, -9.674, 24.821], [-3.711, -0.045, 24.839], [-2.255, -2.438, 24.797], [-6.496, -0.065, 24.85], [-5.091, -2.456, 24.8], [-7.898, -2.464, 24.81]]}, "structure_relaxed_in_r2scan": {"lattice_angstrom": [[-8.496, 0.0, 0.0], [-4.248, -12.002, 0.0], [-0.466, 3.89, 42.936]], "species": ["Ir", "Ir", "Ir", "Ir", "Ir", "Ir", "Ir", "Ir", "Ir", "Ir", "Ir", "Ir", "Ir", "Ir", "Ir", "Ir", "Ir", "Ir", "Ir", "Ir", "Ir", "Ir", "Ir", "Ir", "Ir", "Ir", "In", "Ir", "Ir", "In", "P", "P", "P", "P", "P", "In", "In", "In", "As", "As", "In", "In", "In", "In", "As", "As", "In", "P", "P", "In", "P", "In", "In", "P", "As", "As", "As", "As", "In", "In", "In", "In", "In", "P", "In", "P", "In", "P", "In", "P", "As", "As", "As", "As", "In", "In", "In", "In", "In", "P", "In", "P", "In", "P", "In", "P", "As", "As", "As", "As", "In", "In", "In", "In", "In", "P", "In", "P", "In", "P", "In", "P", "As", "As", "In", "In", "As", "In", "As", "In", "In", "In", "In", "P", "In", "P", "P", "P", "As", "As", "As", "As", "In", "In", "In", "In", "In", "In", "In", "In", "P", "P", "P", "P", "P", "Ir", "Ir", "Ir", "Ir", "Ir", "Ir", "Ir", "Ir", "Ir", "Ir", "Ir", "Ir", "Ir", "Ir", "Ir", "Ir", "Ir", "Ir", "Ir", "Ir", "Ir", "Ir", "Ir", "Ir", "Ir", "Ir", "Ir", "Ir", "Ir", "Ir", "Ir", "Ir", "Ir", "Ir", "Ir", "Ir", "Ir", "Ir", "Ir", "Ir", "Ir", "Ir", "Ir", "Ir", "Ir", "Ir", "Ir", "Ir", "Ir", "Ir", "Ir", "Ir", "Ir", "Ir", "Ir", "Ir", "Ir", "Ir", "Ir", "Ir", "Ir", "Ir", "Ir", "Ir", "Ir", "Ir", "Ir", "Ir", "Ir", "Ir", "Ir", "Ir", "Ir", "Ir", "Ir"], "cartesian_positions_angstrom": [[-1.824, -4.712, -15.981], [-10.28, -9.525, -15.966], [-4.618, -9.54, -15.991], [-7.497, -9.588, -15.984], [-6.024, -11.922, -15.978], [-6.078, -2.327, -15.927], [-6.016, -7.112, -15.948], [-8.882, -11.945, -15.908], [-3.208, -7.108, -15.931], [-8.903, -2.32, -15.959], [-8.934, -7.09, -15.962], [-7.498, -4.766, -15.92], [-3.209, -2.308, -15.925], [-11.728, -11.914, -15.95], [-4.637, -4.721, -15.892], [-5.978, -10.367, -13.827], [-1.804, -3.117, -13.794], [-7.478, -3.175, -13.789], [-4.597, -7.934, -13.774], [-10.318, -7.937, -13.749], [-8.99, -5.491, -13.721], [-6.192, -0.768, -13.737], [-3.217, -5.498, -13.699], [-8.881, -10.376, -13.707], [-11.702, -10.376, -13.692], [-3.042, -0.746, -13.681], [-7.465, -7.998, -13.719], [-4.611, -3.072, -13.563], [-6.149, -5.597, -13.473], [-0.345, -0.832, -13.084], [-4.687, -9.56, -12.133], [-10.251, -9.52, -12.116], [-4.638, -1.256, -12.18], [-1.9, -4.547, -12.034], [-6.202, -3.807, -12.037], [-4.387, -6.472, -11.556], [-7.324, -10.905, -11.52], [-7.992, -6.078, -11.392], [-8.561, -1.301, -9.942], [-4.24, -1.578, -9.753], [-2.001, -3.076, -9.724], [-10.59, -9.028, -9.558], [-6.519, -2.906, -9.544], [-6.376, -9.295, -9.418], [-8.391, -7.543, -9.336], [-4.301, -7.592, -9.278], [-8.488, -0.107, -7.567], [-10.634, -10.555, -7.467], [-2.119, -4.424, -7.482], [-8.506, -12.001, -7.503], [-6.391, -4.434, -7.459], [-4.244, -5.841, -7.362], [-8.508, -5.864, -7.347], [-6.343, -10.641, -7.287], [-8.496, -7.501, -5.309], [-4.248, -7.501, -5.309], [-4.248, -1.5, -5.309], [-8.496, -1.5, -5.309], [-10.62, -9.049, -5.309], [-6.372, -9.049, -5.309], [-6.372, -3.048, -5.309], [-2.124, -3.048, -5.309], [-8.496, -5.954, -3.186], [-10.62, -10.502, -3.186], [-4.248, -5.954, -3.186], [-6.372, -10.502, -3.186], [-8.496, -11.955, -3.186], [-6.372, -4.501, -3.186], [-4.248, -11.955, -3.186], [-2.124, -4.501, -3.186], [-8.496, -7.501, -1.062], [-4.248, -7.501, -1.062], [-4.248, -1.5, -1.062], [-8.496, -1.5, -1.062], [-10.62, -9.049, -1.062], [-6.372, -9.049, -1.062], [-6.372, -3.048, -1.062], [-2.124, -3.048, -1.062], [-8.496, -5.954, 1.062], [-10.62, -10.502, 1.062], [-4.248, -5.954, 1.062], [-6.372, -10.502, 1.062], [-8.496, -11.955, 1.062], [-6.372, -4.501, 1.062], [-4.248, -11.955, 1.062], [-2.124, -4.501, 1.062], [-8.496, -7.501, 3.186], [-4.248, -7.501, 3.186], [-4.248, -1.5, 3.186], [-8.496, -1.5, 3.186], [-10.62, -9.049, 3.186], [-6.372, -9.049, 3.186], [-6.372, -3.048, 3.186], [-2.124, -3.048, 3.186], [-8.496, -5.954, 5.309], [-10.62, -10.502, 5.309], [-4.248, -5.954, 5.309], [-6.372, -10.502, 5.309], [-8.496, -11.955, 5.309], [-6.372, -4.501, 5.309], [-4.248, -11.955, 5.309], [-2.124, -4.501, 5.309], [-4.245, -1.547, 7.393], [-8.486, -1.543, 7.41], [-10.628, -9.038, 7.433], [-6.375, -9.039, 7.434], [-8.506, -7.5, 7.422], [-6.361, -3.083, 7.447], [-4.251, -7.495, 7.44], [-2.122, -3.09, 7.479], [-8.554, -11.931, 9.431], [-12.692, -11.933, 9.466], [-8.516, -5.918, 9.511], [-6.38, -10.598, 9.488], [-4.225, -6.006, 9.606], [-6.356, -4.56, 9.576], [-10.612, -10.454, 9.589], [-2.146, -4.495, 9.67], [-4.363, -1.523, 11.498], [-8.37, -7.57, 11.52], [-8.532, -1.497, 11.544], [-4.2, -7.754, 11.599], [-6.354, -9.279, 11.666], [-6.462, -3.111, 11.688], [-2.19, -2.994, 11.832], [-10.447, -9.141, 11.865], [-8.208, -0.42, 13.86], [-4.735, -0.651, 13.864], [-7.952, -6.63, 13.874], [-4.921, -6.935, 13.921], [-2.258, -5.668, 14.381], [-6.473, -3.451, 14.347], [-6.333, -9.783, 14.348], [-9.661, -9.68, 14.384], [-2.206, -2.484, 14.456], [-7.954, -8.856, 15.742], [-6.498, -1.662, 15.816], [-5.035, -8.861, 16.001], [-2.246, -4.092, 16.034], [-6.474, -11.258, 16.048], [-9.38, -11.256, 16.045], [-7.871, -4.078, 16.032], [-0.815, -1.651, 16.044], [-3.634, -1.662, 16.054], [-5.11, -4.078, 16.058], [-6.482, -6.464, 16.095], [-9.362, -6.436, 16.092], [-10.82, -8.863, 16.107], [-3.61, -6.453, 16.112], [-12.174, -11.239, 16.145], [-7.905, -7.304, 18.237], [-3.666, -0.064, 18.234], [-7.923, -2.477, 18.23], [-5.068, -2.458, 18.23], [-6.51, -0.083, 18.232], [-5.117, -7.289, 18.272], [-0.835, -0.073, 18.26], [-9.326, -4.861, 18.263], [-6.495, -4.874, 18.269], [-3.679, -4.85, 18.275], [-3.702, -9.661, 18.267], [-9.326, -9.656, 18.261], [-6.525, -9.673, 18.261], [-10.737, -7.279, 18.296], [-2.25, -2.459, 18.309], [-6.5, -3.253, 20.421], [-9.318, -3.262, 20.423], [-7.927, -5.673, 20.424], [-3.694, -3.252, 20.43], [-2.256, -5.664, 20.459], [-9.336, -8.064, 20.437], [-5.098, -5.667, 20.434], [-3.675, -8.052, 20.448], [-10.766, -10.466, 20.429], [-6.514, -8.083, 20.45], [-5.091, -10.466, 20.44], [-7.915, -0.879, 20.428], [-7.95, -10.459, 20.43], [-2.274, -0.843, 20.444], [-5.102, -0.866, 20.419], [-7.931, -4.061, 22.618], [-2.247, -4.03, 22.601], [-9.351, -6.468, 22.643], [-5.098, -4.048, 22.628], [-3.671, -6.442, 22.629], [-10.759, -8.866, 22.618], [-6.514, -6.452, 22.622], [-5.098, -8.861, 22.632], [-12.182, -11.254, 22.613], [-7.928, -8.856, 22.629], [-6.521, -11.271, 22.638], [-0.848, -1.644, 22.635], [-9.355, -11.256, 22.625], [-3.69, -1.656, 22.645], [-6.512, -1.653, 22.618], [-9.335, -4.829, 24.809], [-3.674, -4.839, 24.805], [-10.756, -7.25, 24.828], [-6.531, -4.852, 24.826], [-5.088, -7.247, 24.786], [-3.672, -9.646, 24.814], [-7.942, -7.276, 24.792], [-6.523, -9.648, 24.796], [-0.827, -0.05, 24.816], [-9.365, -9.647, 24.824], [-3.72, -0.025, 24.833], [-2.294, -2.43, 24.798], [-6.532, -0.051, 24.844], [-5.105, -2.431, 24.806], [-7.902, -2.451, 24.82]]}}, {"contact_face": "(111)", "contact_strains_percent": [2.5, -2.9], "area_angstrom2": 102.0, "formula": "As24In52Ir94P28", "electron_barrier_eV": -0.38, "hole_barrier_eV": 1.13, "interface_energy_J_per_m2": 0.91, "k_mesh": [4, 2, 1], "largest_force_eV_per_angstrom": 0.105, "relaxation_settled": true, "thickest_mixed_layer_angstrom": 0.0, "contact_atoms": 94, "contact_atoms_over_3.6_angstrom_from_the_semiconductors": 58, "structure_from_the_learned_potential": {"lattice_angstrom": [[4.248, 6.001, 0.0], [-12.744, 6.001, 0.0], [5.755, 0.492, 40.835]], "species": ["Ir", "Ir", "Ir", "Ir", "Ir", "Ir", "Ir", "Ir", "Ir", "Ir", "Ir", "Ir", "Ir", "Ir", "Ir", "Ir", "Ir", "Ir", "Ir", "Ir", "Ir", "Ir", "Ir", "Ir", "Ir", "Ir", "Ir", "Ir", "Ir", "Ir", "Ir", "In", "P", "P", "P", "P", "In", "In", "In", "As", "In", "In", "In", "In", "As", "As", "As", "P", "In", "P", "P", "P", "In", "In", "In", "As", "As", "As", "As", "In", "In", "In", "In", "In", "P", "In", "P", "In", "P", "In", "P", "As", "As", "As", "As", "In", "In", "In", "In", "In", "P", "In", "P", "In", "P", "In", "P", "As", "As", "As", "As", "In", "In", "In", "In", "In", "P", "In", "P", "In", "P", "In", "P", "As", "As", "As", "In", "In", "In", "In", "As", "In", "In", "In", "P", "P", "P", "P", "In", "As", "As", "As", "In", "In", "In", "In", "As", "In", "In", "In", "P", "P", "P", "P", "In", "Ir", "Ir", "Ir", "Ir", "Ir", "Ir", "Ir", "Ir", "Ir", "Ir", "Ir", "Ir", "Ir", "Ir", "Ir", "Ir", "Ir", "Ir", "Ir", "Ir", "Ir", "Ir", "Ir", "Ir", "Ir", "Ir", "Ir", "Ir", "Ir", "Ir", "Ir", "Ir", "Ir", "Ir", "Ir", "Ir", "Ir", "Ir", "Ir", "Ir", "Ir", "Ir", "Ir", "Ir", "Ir", "Ir", "Ir", "Ir", "Ir", "Ir", "Ir", "Ir", "Ir", "Ir", "Ir", "Ir", "Ir", "Ir", "Ir", "Ir", "Ir", "Ir", "Ir"], "cartesian_positions_angstrom": [[-2.883, 4.315, -16.108], [1.623, 3.171, -16.079], [-5.57, 3.527, -16.083], [-9.262, 7.29, -16.098], [-5.844, 10.669, -16.06], [-2.094, 6.925, -16.049], [0.593, 7.68, -16.043], [-6.607, 8.062, -16.039], [-11.916, 6.532, -16.054], [-1.022, 2.437, -16.024], [2.44, 5.802, -16.028], [-7.37, 5.442, -16.027], [-4.764, 6.191, -16.015], [-3.966, 8.791, -15.998], [-0.22, 5.057, -16.001], [-8.439, 9.939, -16.016], [-4.387, 4.591, -13.959], [-8.948, 5.797, -13.956], [-10.741, 7.616, -13.896], [-1.806, 5.383, -13.875], [-0.934, 8.041, -13.841], [2.757, 4.247, -13.84], [-8.128, 8.386, -13.813], [-0.672, 0.865, -13.811], [-2.534, 2.816, -13.786], [-7.07, 3.901, -13.752], [-5.498, 9.26, -13.752], [0.098, 3.533, -13.715], [0.949, 6.213, -13.687], [-3.614, 7.309, -13.67], [-6.232, 6.46, -13.485], [-7.364, 11.105, -12.99], [1.741, 3.029, -12.182], [-2.317, 8.382, -12.093], [-6.636, 8.209, -12.089], [-2.099, 1.384, -12.07], [-0.468, 5.32, -11.629], [-4.17, 5.733, -11.622], [-7.991, 5.361, -11.618], [-8.437, 10.792, -9.869], [-2.131, 2.618, -9.645], [2.23, 3.217, -9.568], [-6.532, 9.043, -9.543], [-2.127, 8.909, -9.518], [-4.17, 4.366, -9.454], [-8.505, 4.43, -9.321], [-0.138, 4.367, -9.308], [-10.615, 7.585, -7.529], [-12.668, 5.978, -7.512], [-6.364, 7.519, -7.478], [-2.14, 7.476, -7.428], [-2.103, 1.4, -7.408], [-4.265, 6.046, -7.402], [-0.023, 6.083, -7.34], [-8.515, 6.155, -7.338], [-8.496, 4.501, -5.309], [-4.248, 4.501, -5.309], [-8.496, 10.502, -5.309], [0.0, 4.501, -5.309], [-6.372, 8.954, -5.309], [-2.124, 8.954, -5.309], [-10.62, 8.954, -5.309], [-2.124, 2.953, -5.309], [-8.496, 6.048, -3.186], [-6.372, 7.501, -3.186], [-4.248, 6.048, -3.186], [-2.124, 7.501, -3.186], [0.0, 0.047, -3.186], [-10.62, 7.501, -3.186], [0.0, 6.048, -3.186], [-2.124, 1.5, -3.186], [-8.496, 4.501, -1.062], [-4.248, 4.501, -1.062], [-8.496, 10.502, -1.062], [0.0, 4.501, -1.062], [-6.372, 8.954, -1.062], [-2.124, 8.954, -1.062], [-10.62, 8.954, -1.062], [-2.124, 2.953, -1.062], [-8.496, 6.048, 1.062], [-6.372, 7.501, 1.062], [-4.248, 6.048, 1.062], [-2.124, 7.501, 1.062], [0.0, 0.047, 1.062], [-10.62, 7.501, 1.062], [0.0, 6.048, 1.062], [-2.124, 1.5, 1.062], [-8.496, 4.501, 3.186], [-4.248, 4.501, 3.186], [-8.496, 10.502, 3.186], [0.0, 4.501, 3.186], [-6.372, 8.954, 3.186], [-2.124, 8.954, 3.186], [-10.62, 8.954, 3.186], [-2.124, 2.953, 3.186], [-8.496, 6.048, 5.309], [-6.372, 7.501, 5.309], [-4.248, 6.048, 5.309], [-2.124, 7.501, 5.309], [0.0, 0.047, 5.309], [-10.62, 7.501, 5.309], [0.0, 6.048, 5.309], [-2.124, 1.5, 5.309], [-4.228, 4.459, 7.394], [-8.511, 4.473, 7.409], [-8.5, 10.474, 7.412], [2.085, 2.969, 7.416], [-6.385, 8.938, 7.419], [-2.115, 8.943, 7.426], [-2.094, 2.925, 7.444], [-0.01, 4.534, 7.499], [-4.241, 6.085, 9.418], [-8.592, 6.108, 9.434], [-12.709, 6.038, 9.487], [-6.413, 7.428, 9.537], [-2.106, 7.47, 9.564], [-2.082, 1.449, 9.592], [-10.673, 7.576, 9.612], [0.015, 6.005, 9.696], [-8.624, 4.336, 11.383], [-4.158, 4.353, 11.384], [-8.427, 10.351, 11.54], [-2.137, 8.979, 11.616], [-1.933, 2.921, 11.68], [2.0, 3.076, 11.73], [-6.393, 8.634, 11.797], [-0.033, 4.722, 12.018], [-8.491, 11.689, 13.707], [-8.717, 5.212, 13.738], [-3.986, 5.222, 13.739], [-6.196, 7.284, 14.174], [-2.062, 2.008, 14.197], [-2.224, 8.827, 14.222], [-10.642, 8.322, 14.254], [-0.171, 5.51, 14.865], [2.548, 6.329, 15.735], [-11.778, 7.081, 15.79], [-3.802, 9.343, 15.798], [-4.624, 6.744, 15.812], [-7.284, 6.032, 15.813], [-5.409, 4.066, 15.832], [-9.143, 7.9, 15.899], [-1.904, 7.371, 15.902], [-3.548, 2.218, 15.898], [1.715, 3.826, 15.927], [-0.918, 2.979, 15.92], [-6.493, 8.666, 15.935], [-9.94, 5.19, 16.01], [-2.738, 4.844, 16.006], [-8.3, 10.489, 16.057], [1.027, 6.693, 18.096], [-6.926, 4.469, 18.093], [0.246, 4.107, 18.142], [-3.479, 7.812, 18.108], [-8.774, 6.334, 18.125], [2.871, 4.846, 18.146], [-4.291, 5.212, 18.114], [-5.081, 2.556, 18.115], [-0.54, 1.456, 18.115], [-5.32, 9.703, 18.157], [-2.387, 3.344, 18.15], [-1.59, 5.943, 18.163], [-6.113, 7.101, 18.157], [-7.996, 8.943, 18.18], [-10.636, 8.217, 18.158], [-11.442, 5.6, 18.184], [-0.462, 7.077, 20.326], [-1.277, 4.438, 20.38], [-2.074, 1.812, 20.343], [-2.34, 8.948, 20.348], [-3.118, 6.328, 20.345], [-3.93, 3.69, 20.314], [-4.974, 8.207, 20.35], [-5.795, 5.556, 20.329], [-6.842, 10.067, 20.378], [-7.643, 7.437, 20.346], [-8.434, 4.826, 20.335], [4.032, 5.951, 20.372], [-9.506, 9.325, 20.369], [-10.303, 6.693, 20.352], [1.392, 5.21, 20.359], [0.584, 2.565, 20.326], [-1.973, 7.445, 22.557], [-2.79, 4.805, 22.598], [-3.588, 2.186, 22.597], [-3.856, 9.311, 22.564], [-4.65, 6.661, 22.536], [-5.444, 4.055, 22.569], [-6.506, 8.56, 22.602], [-7.304, 5.922, 22.586], [-8.362, 10.43, 22.576], [-9.14, 7.808, 22.554], [-9.951, 5.199, 22.604], [2.517, 6.321, 22.582], [1.718, 3.673, 22.583], [-11.8, 7.075, 22.598], [-0.145, 5.55, 22.579], [-0.951, 2.916, 22.56]]}, "structure_relaxed_in_r2scan": {"lattice_angstrom": [[4.248, 6.001, 0.0], [-12.744, 6.001, 0.0], [5.725, 0.479, 40.815]], "species": ["Ir", "Ir", "Ir", "Ir", "Ir", "Ir", "Ir", "Ir", "Ir", "Ir", "Ir", "Ir", "Ir", "Ir", "Ir", "Ir", "Ir", "Ir", "Ir", "Ir", "Ir", "Ir", "Ir", "Ir", "Ir", "Ir", "Ir", "Ir", "Ir", "Ir", "Ir", "In", "P", "P", "P", "P", "In", "In", "In", "As", "In", "In", "In", "In", "As", "As", "As", "P", "In", "P", "P", "P", "In", "In", "In", "As", "As", "As", "As", "In", "In", "In", "In", "In", "P", "In", "P", "In", "P", "In", "P", "As", "As", "As", "As", "In", "In", "In", "In", "In", "P", "In", "P", "In", "P", "In", "P", "As", "As", "As", "As", "In", "In", "In", "In", "In", "P", "In", "P", "In", "P", "In", "P", "As", "As", "As", "In", "In", "In", "In", "As", "In", "In", "In", "P", "P", "P", "P", "In", "As", "As", "As", "In", "In", "In", "In", "As", "In", "In", "In", "P", "P", "P", "P", "In", "Ir", "Ir", "Ir", "Ir", "Ir", "Ir", "Ir", "Ir", "Ir", "Ir", "Ir", "Ir", "Ir", "Ir", "Ir", "Ir", "Ir", "Ir", "Ir", "Ir", "Ir", "Ir", "Ir", "Ir", "Ir", "Ir", "Ir", "Ir", "Ir", "Ir", "Ir", "Ir", "Ir", "Ir", "Ir", "Ir", "Ir", "Ir", "Ir", "Ir", "Ir", "Ir", "Ir", "Ir", "Ir", "Ir", "Ir", "Ir", "Ir", "Ir", "Ir", "Ir", "Ir", "Ir", "Ir", "Ir", "Ir", "Ir", "Ir", "Ir", "Ir", "Ir", "Ir"], "cartesian_positions_angstrom": [[-2.881, 4.33, -16.08], [1.627, 3.183, -16.077], [-5.569, 3.538, -16.077], [-9.252, 7.318, -16.063], [-5.835, 10.685, -16.06], [-2.095, 6.939, -16.034], [0.59, 7.686, -16.031], [-6.61, 8.056, -16.049], [-11.913, 6.557, -16.051], [-1.006, 2.449, -16.021], [2.437, 5.796, -16.028], [-7.373, 5.454, -16.035], [-4.756, 6.182, -16.023], [-3.961, 8.818, -16.013], [-0.224, 5.056, -15.994], [-8.451, 9.932, -16.026], [-4.396, 4.595, -13.944], [-8.957, 5.806, -13.94], [-10.747, 7.639, -13.885], [-1.811, 5.387, -13.878], [-0.951, 8.039, -13.84], [2.759, 4.255, -13.821], [-8.131, 8.39, -13.814], [-0.693, 0.88, -13.829], [-2.549, 2.817, -13.808], [-7.089, 3.906, -13.77], [-5.516, 9.205, -13.805], [0.116, 3.528, -13.73], [0.95, 6.213, -13.728], [-3.62, 7.303, -13.703], [-6.253, 6.482, -13.531], [-7.356, 11.098, -13.071], [1.751, 3.035, -12.152], [-2.351, 8.394, -12.102], [-6.64, 8.207, -12.075], [-2.119, 1.389, -12.085], [-0.477, 5.309, -11.644], [-4.16, 5.715, -11.637], [-7.992, 5.384, -11.617], [-8.429, 10.834, -9.892], [-2.119, 2.621, -9.661], [2.262, 3.226, -9.557], [-6.545, 9.06, -9.553], [-2.125, 8.927, -9.514], [-4.162, 4.373, -9.452], [-8.507, 4.422, -9.322], [-0.113, 4.357, -9.315], [-10.611, 7.585, -7.501], [-12.668, 5.973, -7.53], [-6.362, 7.527, -7.469], [-2.137, 7.477, -7.412], [-2.103, 1.407, -7.397], [-4.261, 6.044, -7.418], [-0.024, 6.074, -7.365], [-8.51, 6.15, -7.355], [-8.496, 4.501, -5.309], [-4.248, 4.501, -5.309], [-8.496, 10.502, -5.309], [0.0, 4.501, -5.309], [-6.372, 8.954, -5.309], [-2.124, 8.954, -5.309], [-10.62, 8.954, -5.309], [-2.124, 2.953, -5.309], [-8.496, 6.048, -3.186], [-6.372, 7.501, -3.186], [-4.248, 6.048, -3.186], [-2.124, 7.501, -3.186], [0.0, 0.047, -3.186], [-10.62, 7.501, -3.186], [0.0, 6.048, -3.186], [-2.124, 1.5, -3.186], [-8.496, 4.501, -1.062], [-4.248, 4.501, -1.062], [-8.496, 10.502, -1.062], [0.0, 4.501, -1.062], [-6.372, 8.954, -1.062], [-2.124, 8.954, -1.062], [-10.62, 8.954, -1.062], [-2.124, 2.953, -1.062], [-8.496, 6.048, 1.062], [-6.372, 7.501, 1.062], [-4.248, 6.048, 1.062], [-2.124, 7.501, 1.062], [0.0, 0.047, 1.062], [-10.62, 7.501, 1.062], [0.0, 6.048, 1.062], [-2.124, 1.5, 1.062], [-8.496, 4.501, 3.186], [-4.248, 4.501, 3.186], [-8.496, 10.502, 3.186], [0.0, 4.501, 3.186], [-6.372, 8.954, 3.186], [-2.124, 8.954, 3.186], [-10.62, 8.954, 3.186], [-2.124, 2.953, 3.186], [-8.496, 6.048, 5.309], [-6.372, 7.501, 5.309], [-4.248, 6.048, 5.309], [-2.124, 7.501, 5.309], [0.0, 0.047, 5.309], [-10.62, 7.501, 5.309], [0.0, 6.048, 5.309], [-2.124, 1.5, 5.309], [-4.225, 4.462, 7.389], [-8.51, 4.478, 7.405], [-8.498, 10.48, 7.407], [2.09, 2.965, 7.435], [-6.385, 8.937, 7.438], [-2.114, 8.945, 7.44], [-2.09, 2.92, 7.463], [-0.006, 4.533, 7.479], [-4.238, 6.073, 9.44], [-8.59, 6.099, 9.457], [-12.699, 6.028, 9.51], [-6.406, 7.424, 9.528], [-2.098, 7.454, 9.535], [-2.082, 1.44, 9.584], [-10.665, 7.58, 9.614], [0.019, 5.975, 9.706], [-8.622, 4.317, 11.382], [-4.153, 4.335, 11.381], [-8.42, 10.373, 11.56], [-2.133, 8.974, 11.599], [-1.904, 2.934, 11.673], [1.995, 3.122, 11.736], [-6.402, 8.621, 11.814], [-0.038, 4.761, 12.033], [-8.437, 11.71, 13.738], [-8.707, 5.181, 13.754], [-4.01, 5.203, 13.748], [-6.165, 7.302, 14.184], [-2.025, 2.028, 14.198], [-2.239, 8.835, 14.228], [-10.605, 8.329, 14.236], [-0.141, 5.535, 14.999], [2.57, 6.36, 15.799], [-11.753, 7.121, 15.82], [-3.789, 9.372, 15.853], [-4.603, 6.754, 15.851], [-7.266, 6.053, 15.824], [-5.402, 4.067, 15.836], [-9.13, 7.902, 15.909], [-1.889, 7.424, 15.946], [-3.531, 2.223, 15.908], [1.741, 3.801, 15.937], [-0.918, 2.986, 15.961], [-6.475, 8.668, 15.955], [-9.937, 5.218, 16.013], [-2.732, 4.842, 15.988], [-8.311, 10.481, 16.042], [1.021, 6.698, 18.122], [-6.913, 4.488, 18.106], [0.241, 4.104, 18.148], [-3.481, 7.814, 18.121], [-8.781, 6.353, 18.138], [2.875, 4.856, 18.134], [-4.283, 5.219, 18.119], [-5.058, 2.579, 18.125], [-0.545, 1.469, 18.135], [-5.317, 9.722, 18.15], [-2.399, 3.353, 18.156], [-1.61, 5.946, 18.161], [-6.129, 7.097, 18.155], [-8.002, 8.95, 18.164], [-10.645, 8.226, 18.167], [-11.437, 5.613, 18.172], [-0.477, 7.079, 20.332], [-1.294, 4.441, 20.375], [-2.09, 1.822, 20.359], [-2.354, 8.948, 20.334], [-3.129, 6.333, 20.332], [-3.938, 3.706, 20.335], [-5.0, 8.208, 20.347], [-5.805, 5.564, 20.333], [-6.862, 10.075, 20.376], [-7.646, 7.455, 20.361], [-8.448, 4.831, 20.334], [4.023, 5.953, 20.365], [-9.517, 9.334, 20.362], [-10.314, 6.698, 20.362], [1.382, 5.216, 20.346], [0.57, 2.572, 20.343], [-2.0, 7.433, 22.545], [-2.802, 4.806, 22.595], [-3.595, 2.183, 22.587], [-3.865, 9.308, 22.539], [-4.654, 6.668, 22.533], [-5.461, 4.052, 22.566], [-6.51, 8.556, 22.576], [-7.309, 5.921, 22.572], [-8.381, 10.427, 22.576], [-9.153, 7.811, 22.556], [-9.96, 5.192, 22.582], [2.505, 6.312, 22.564], [1.702, 3.666, 22.582], [-11.82, 7.065, 22.582], [-0.147, 5.552, 22.557], [-0.95, 2.918, 22.539]]}}], "notes_on_the_results": {"notes": ["at electron barriers under 0.10 eV the Fermi level is inside r²SCAN's own conduction band, whose electrons may hold the barrier up", "the search could add or remove atoms at the chemical potentials given, as if from a reservoir, and the interface energy includes what that gained; had the two crystals been their only source, with pure elements left over or the alloy's proportions shifted, the same cells would give 0.86 J/m², or less if those elements reacted in turn"]}, "run_times": ["structure search with the learned potential PET-MAD, 8 runs (146 to 210 atoms): 788 to 1,732 s each on 16 vCPUs (AMD EPYC, Intel Xeon).", "r²SCAN relaxation in our DFT code, 3 runs (198 to 210 atoms): 478 to 567 s each on 60 vCPUs (AMD EPYC, Intel Xeon).", "r²SCAN single point in our DFT code (208 atoms): 600 s on 60 vCPUs (AMD EPYC).", "r²SCAN relaxation in our DFT code (149 atoms): 629 s on 16 vCPUs (Intel Xeon).", "r²SCAN single point in our DFT code (149 atoms): 230 s on 16 vCPUs (Intel Xeon).", "r²SCAN single point in our DFT code, 2 runs (198 to 210 atoms): 211 to 221 s each on 60 vCPUs (AMD EPYC)."]}